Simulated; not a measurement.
{"title": "H₂O breaking the last Hf–N back bond of (*N)HfF₃, on β-Si₃N₄(0001) with 6.0 NH₂ and 6.0 NH per nm² (after 2 HF)", "sort": "cleavage of the last back bond", "process": "chemical etching, by neutral molecules or atoms in a vacuum, with no ions, light or solvent", "equation": "(*N)HfF₃ + H₂O(g) → *NH + HfF₃(OH)(g)", "notation": "A star marks an atom that is bound to the rest of the solid, a dot a dangling bond, and (g) one molecule or atom in the gas.", "surface": "β-Si₃N₄(0001) with 6.0 NH₂ and 6.0 NH per nm². Hf took the place of the reacting Si atom. On the reacting Hf atom, F took the place of NH₂. The surface had already been through (*N)₂(*NH)HfF + HF(g) → (*N)₂HfF₂···*NH₂. Then came (*N)₂HfF₂ + HF(g) → (*N)HfF₃ + *NH. Each earlier step gave the lowest such product that a search found, whatever its barrier. The reacting atom also has a dative bond to *NH₂, which the step's equation leaves out. The reacting atom also has a dative bond to *NH₂, which the step's equation leaves out.", "molecules": ["H₂O, water"], "series": [{"series": "A molecule breaks one of a surface atom's bonds (the proton's relay: none; the surface: β-Si₃N₄(0001) with 6.0 NH₂ and 6.0 NH per nm²; the site: 1; the bond: to *N (a back bond); the atom's end groups: F₃; the atom's bonds to the solid: 1; the earlier steps: 2 × HF; the reacting element: Hf)", "what_changes": "the etchant", "here": "H₂O"}, {"series": "A molecule breaks one of a surface atom's bonds (the etchant: H₂O; the proton's relay: none; the surface: β-Si₃N₄(0001) with 6.0 NH₂ and 6.0 NH per nm²; the site: 1; the bond: to *N (a back bond); the atom's end groups: F₃; the atom's bonds to the solid: 1; the earlier steps: 2 × HF)", "what_changes": "the reacting element", "here": "Hf"}, {"series": "A molecule breaks one of a surface atom's bonds (the etchant: H₂O; the proton's relay: none; the surface: β-Si₃N₄(0001) with 6.0 NH₂ and 6.0 NH per nm²; the site: 1; the atom's end groups at first: F; the reacting element: Hf; the kind of bond: one to the solid; the earlier steps' gas: HF)", "what_changes": "the number of earlier steps on that atom", "here": "2, (*N)HfF₃, bond to *N (a back bond)"}], "method": {"slab": "The slab was cut from the bulk crystal, with five atomic planes. Its lowest layers are held at the bulk's places, and their cut bonds are capped with H. Its top was annealed with the learned potential PET-MAD-S 1.6, and r²SCAN+rVV10 then chose among several forms. For this record DFT relaxed all but the 60 held atoms of the slab's 161 (HfSi₄₄N₆₈H₄₅F₃), in a periodic cell of 13.16 by 13.16 Å at 120° (1.50 nm²) that is 25 Å high. The cell's sides and the held atoms' places were set beforehand, with our DFT code, another plane-wave PAW code.", "dft": "Plane-wave PAW DFT in VASP 6.6.1, with a cutoff of 500 eV, the Γ point alone, Gaussian smearing of 0.01 eV and a dipole correction. Each gas is one molecule in a box, at the same cutoff. The PAW datasets are VASP's F_GW_new, H_GW, Hf_sv_GW, N_GW_new, O_GW_new and Si, whose projectors are applied in real space on slabs. Structures were converged on r²SCAN+rVV10's own forces, to 0.03 eV/Å unless a doubt says otherwise, by our optimiser, in which a learned potential only chooses the next point. Each energy is then a single point from a fresh start, with its total moment held at a whole number. Where a closed shell on a slab had orbitals that polarise easily, or a narrow gap, a start with opposed moments was tried too, and a triplet if that won, if the gap was narrow or, in r²SCAN+rVV10, if one atom had filled and empty levels close together. A molecule with a small gap was tried at other total moments. Other methods began from r²SCAN+rVV10's moments, and on a slab kept an open shell's total. The lowest state is given, and that search can miss a lower one. The values in HSE06-D3(BJ), rev-vdW-DF2 and RPBE are such single points on r²SCAN+rVV10's structures, and not those methods' own minima or saddles. RPBE has no dispersion term, so can put a state that dispersion binds, as it does a large adsorbed molecule, far too high. Short launches in RPBE start each run, seed its spins, and print the charges of r²SCAN+rVV10's orbitals, which they then hold still. Their energies and forces, of which VASP can warn, aren't used. HSE06's exact exchange is on VASP's coarser grid (PRECFOCK = Fast), which by an estimate puts about 1% of such cases off by 0.02 to 0.05 eV, or over 10% of a small value.", "search": "Paths were searched with the potential PET-MAD (PET-MAD-S 1.6, learned from r²SCAN without spin), with D3(BJ) added. From 1 choice of reacting atoms it relaxed 154 poses with the bonds half made, tried to climb from 4 of them to saddles, and drove the bonds from 16 other starts, and found 16 paths, repeats included. 4 of the lowest paths were then tried in DFT. The record gives one that runs downhill from the gas if there is one, and otherwise the lowest, preferring those without side reactions. Each saddle has a negative curvature in DFT, and was followed down on both sides. A lower path, or another reaction altogether, may exist. Any barrier between the gas and the path's start wasn't searched for in DFT. Beside those counts, a second search from 23 new starts, with another learned potential, offered DFT two further paths. The path that is given came from it. The lowest product was also sought by a second search, from new starts.", "clusters": "A value “on a cluster” is the slab's in HSE06-D3(BJ), plus the named method's less HSE06-D3(BJ)'s on H20F3HfN7OSi4, which is cut from each structure around the reacting atoms, with H on its 11 cut bonds. A gas is its own cluster. Those runs are PySCF's, all-electron and scalar-relativistic (X2C), with density fitting and no counterpoise correction. The functionals are in x2c-TZVPPall with added diffuse functions, and the VV10 and rVV10 terms are evaluated on densities that were converged without them. Whatever the cluster leaves out, such as most of a molecule's binding by dispersion, stays the hybrid's. As a test of the cut, the change from r²SCAN+rVV10 to HSE06-D3(BJ) in the barrier differs by 0.04 eV between cluster and slab, or 6% of that value. In six steps of deposition, ωB97M-V's values on a cluster lay a mean 0.07 eV (6%) from its values on the whole slab in our DFT code, mostly binding more, and 0.19 eV (25%) for one adsorption.", "zero_point_terms": "They are harmonic, from the vibrations of 17 atoms at and around the reacting bonds, with all the others held. DFT's are from central differences of 0.03 Å, which soften the turning of an X–H, so that a free H₂'s or HF's reads up to about 200i cm⁻¹. "}, "known_errors": ["Where 17 saddles from the same search were set against experiments, mostly for small molecules on silicon and metals, r²SCAN+rVV10's energy from the gas was off by 0.38 eV on average (70% of their mean size), and too low in 16. Against seven measured activation energies of eliminations from silanes, halodisilanes and germanes in the gas, r²SCAN+rVV10 with zero-point terms was off by 0.18 eV on average (8%), and missed our mark on the changes between like reactions (0.28 eV off, or about 100% of their mean size). On those molecules ωB97M-V (7%) and CCSD(T) (5%) met our marks. The highest step of one atom's removal didn't predict the measured activation energies of eight whole etches of Si and SiO₂, and missed our mark. Three of those, all by halogens or their atoms, had a stage for which no path to a stable product was found, and the other five were off by 0.8 eV on average (about 80%). These checks, and any counts of repeated searches, are from calculations in our DFT code, another code. The quickest 26 of 28 steps that were searched afresh in both codes had the same sort of outcome, though in one a search found only a part of the path. Their r²SCAN+rVV10 barriers and other energies differed by a mean 0.018 eV (under 2%), and by at most 0.05 eV but for two reaction energies (0.13 and 0.28 eV), whose searches probably found different products. The other 2 weren't compared.", "In a random 44 steps with a whole barrier, a harder search from another seed moved that by a mean 0.04 eV (3%), and lowered no highest saddle by over 0.05 eV, but in two it found only a barrier 0.3 or 0.5 eV (5 or 48%) higher. Of eight with a partial or stray path, it lowered one by 1.05 eV (75% of those barriers' mean). Of 11 with no barrier, it gave a saddle in one. ", "Energies are electronic ones, extrapolated to no smearing, with no zero-point, thermal or entropy terms and no spin–orbit coupling. They hold for this slab and coverage, and the slab's size wasn't varied for this case.", "A surface that earlier steps prepared may not be in its lowest form. "], "doubts": ["The crystal's own narrow channels run straight through the slab, to its held back."], "reacting_bonds": {"mechanism_searched": "The reacting Hf atom gains OH, and the N atom from which it parts gains H.", "site_and_mechanism": "directly", "bonds_to_form": ["Hf85–O162", "N94–H163"], "bonds_to_break": ["O162–H163", "Hf85–N94"], "bonds_free_to_break_or_stay": ["Hf85–N99", "Hf85–N148"]}, "outcome": "Two saddles were found on the path. The step's largest rise is from the path's end to the products apart.", "values": [{"quantity": "barrier", "definition": "The energy of saddle 2 less that of the adsorbed complex. It's the path's largest rise from a minimum to a later saddle. The path itself starts 0.12 eV above the latter, and no barrier between those two was calculated.", "eV": {"r²SCAN+rVV10": 0.64, "HSE06-D3(BJ)": 0.62, "rev-vdW-DF2": 0.59, "RPBE": 0.76, "ωB97M-V on a cluster": 0.73}, "agreement": "The slab's 3 methods with dispersion span 0.05 eV, or 8% of r²SCAN+rVV10's value.", "zero_point_term_to_add_eV": {"r²SCAN+rVV10": -0.08}}, {"quantity": "saddle's energy from the gas", "definition": "The energy of saddle 2 less that of the reactants apart. It's negative where the saddle lies below the gas's level.", "eV": {"r²SCAN+rVV10": 0.06, "HSE06-D3(BJ)": 0.22, "rev-vdW-DF2": 0.15, "RPBE": 0.75, "ωB97M-V on a cluster": 0.27}, "agreement": "The slab's 3 methods with dispersion agree on the sign, and span 0.16 eV. RPBE, without dispersion, has the same sign as r²SCAN+rVV10.", "zero_point_term_to_add_eV": {"r²SCAN+rVV10": 0.02}}, {"quantity": "reverse barrier", "definition": "The energy of saddle 2 less that of the path's end. It's the largest such rise on the way back from the path's end.", "eV": {"r²SCAN+rVV10": 1.01, "HSE06-D3(BJ)": 0.95, "rev-vdW-DF2": 0.93, "RPBE": 1.06, "ωB97M-V on a cluster": 1.09}, "agreement": "The slab's 3 methods with dispersion span 0.08 eV, or 8% of r²SCAN+rVV10's value.", "zero_point_term_to_add_eV": {"r²SCAN+rVV10": -0.1}}, {"quantity": "largest rise", "definition": "Each method's own largest rise from one state to a later one, between the reactants and the products, among the states that it calculated. In r²SCAN+rVV10 it's from the path's end to the products apart.", "eV": {"r²SCAN+rVV10": 1.98, "HSE06-D3(BJ)": 1.86, "rev-vdW-DF2": 1.59, "RPBE": 0.76, "ωB97M-V on a cluster": 1.99}, "agreement": "The slab's 3 methods with dispersion span 0.39 eV, or 20% of r²SCAN+rVV10's value.", "zero_point_term_to_add_eV": {"r²SCAN+rVV10": -0.14}}, {"quantity": "adsorption energy", "definition": "The energy of the adsorbed complex less that of the reactants apart. It's negative where the gas binds, before it reacts. Only places near the reacting sites were searched.", "eV": {"r²SCAN+rVV10": -0.57, "HSE06-D3(BJ)": -0.4, "rev-vdW-DF2": -0.44, "RPBE": -0.01, "ωB97M-V on a cluster": -0.47}, "agreement": "The slab's 3 methods with dispersion agree on the sign, and span 0.17 eV, or 30% of r²SCAN+rVV10's value.", "zero_point_term_to_add_eV": {"r²SCAN+rVV10": 0.11}}, {"quantity": "reaction energy", "definition": "The energy of the products apart less that of the reactants apart. It's negative where the step releases energy. The surface after was relaxed from this path's end, and may not be in its lowest form.", "eV": {"r²SCAN+rVV10": 1.03, "HSE06-D3(BJ)": 1.13, "rev-vdW-DF2": 0.81, "RPBE": 0.01, "ωB97M-V on a cluster": 1.17}, "agreement": "The slab's 3 methods with dispersion agree on the sign, and span 0.32 eV, or 31% of r²SCAN+rVV10's value.", "zero_point_term_to_add_eV": {"r²SCAN+rVV10": -0.02}}, {"quantity": "reaction energy before anything leaves", "definition": "The energy of the path's end less that of the reactants apart.", "eV": {"r²SCAN+rVV10": -0.95, "HSE06-D3(BJ)": -0.73, "rev-vdW-DF2": -0.78, "RPBE": -0.31, "ωB97M-V on a cluster": -0.83}, "agreement": "The slab's 3 methods with dispersion agree on the sign, and span 0.22 eV, or 23% of r²SCAN+rVV10's value. RPBE, without dispersion, has the same sign as r²SCAN+rVV10.", "zero_point_term_to_add_eV": {"r²SCAN+rVV10": 0.12}}, {"quantity": "desorption energy of what leaves", "definition": "The energy of the products apart less that of the path's end. It includes the surface's relaxation afterwards, and no barrier to it was searched for.", "eV": {"r²SCAN+rVV10": 1.98, "HSE06-D3(BJ)": 1.86, "rev-vdW-DF2": 1.59, "RPBE": 0.32, "ωB97M-V on a cluster": 1.99}, "agreement": "The slab's 3 methods with dispersion agree on the sign, and span 0.39 eV, or 20% of r²SCAN+rVV10's value. RPBE, without dispersion, has the same sign as r²SCAN+rVV10.", "zero_point_term_to_add_eV": {"r²SCAN+rVV10": -0.14}}], "rate_constants": {"about": "log₁₀ of rates in s⁻¹ over one saddle at one site, by harmonic transition-state theory. Each takes its method's energies, and r²SCAN+rVV10's quantum vibrations of the atoms that the zero-point terms cover, with those under 50 cm⁻¹ raised to that. The spread is that of the methods with dispersion. It isn't the whole error, since tunnelling, other paths, anharmonic motion and the other atoms' entropy are left out. None is given where a barrier is too low for the theory, or from a molecule that the method binds by under 3kT. They haven't been checked against measurements, and aren't rates of growth or etching.", "tables": [{"of": "From the gas over saddle 2. It's for a free site and an ideal gas at 1 Torr, and holds while adsorbed molecules mostly desorb again. None is given where they would mostly fill the site. The products lie above this saddle, so the whole step can be far slower.", "rates": [{"celsius": 25, "log10_per_second": {"r²SCAN+rVV10": 0.5, "HSE06-D3(BJ)": -2.2, "rev-vdW-DF2": -1.0, "RPBE": -11.2, "ωB97M-V on a cluster": -3.0}, "spread_in_decades": 3.5}, {"celsius": 250, "log10_per_second": {"r²SCAN+rVV10": 0.7, "HSE06-D3(BJ)": -0.8, "rev-vdW-DF2": -0.1, "RPBE": -5.9, "ωB97M-V on a cluster": -1.3}, "spread_in_decades": 2.0}, {"celsius": 600, "log10_per_second": {"r²SCAN+rVV10": 0.9, "HSE06-D3(BJ)": 0.0, "rev-vdW-DF2": 0.4, "RPBE": -3.0, "ωB97M-V on a cluster": -0.2}, "spread_in_decades": 1.1}]}, {"of": "From the adsorbed complex over saddle 2. The molecule can desorb instead, so this doesn't rank gases by how readily they react. The products lie above this saddle, so the whole step can be far slower.", "rates": [{"celsius": 25, "log10_per_second": {"r²SCAN+rVV10": 2.9, "HSE06-D3(BJ)": 3.2, "rev-vdW-DF2": 3.7, "RPBE": null, "ωB97M-V on a cluster": 1.2}, "spread_in_decades": 2.5}, {"celsius": 250, "log10_per_second": {"r²SCAN+rVV10": 6.9, "HSE06-D3(BJ)": 7.1, "rev-vdW-DF2": 7.3, "RPBE": null, "ωB97M-V on a cluster": 5.9}, "spread_in_decades": 1.4}, {"celsius": 600, "log10_per_second": {"r²SCAN+rVV10": 9.0, "HSE06-D3(BJ)": 9.1, "rev-vdW-DF2": 9.2, "RPBE": null, "ωB97M-V on a cluster": 8.4}, "spread_in_decades": 0.8}]}, {"of": "Backwards from the path's end over saddle 2. The molecule can desorb instead, so this doesn't rank gases by how readily they react.", "rates": [{"celsius": 25, "log10_per_second": {"r²SCAN+rVV10": -3.0, "HSE06-D3(BJ)": -2.1, "rev-vdW-DF2": -1.8, "RPBE": -3.9, "ωB97M-V on a cluster": -4.5}, "spread_in_decades": 2.7}, {"celsius": 250, "log10_per_second": {"r²SCAN+rVV10": 3.5, "HSE06-D3(BJ)": 4.1, "rev-vdW-DF2": 4.2, "RPBE": 3.0, "ωB97M-V on a cluster": 2.7}, "spread_in_decades": 1.5}, {"celsius": 600, "log10_per_second": {"r²SCAN+rVV10": 7.0, "HSE06-D3(BJ)": 7.3, "rev-vdW-DF2": 7.4, "RPBE": null, "ωB97M-V on a cluster": 6.5}, "spread_in_decades": 0.9}]}]}, "notes": ["Where two minima follow each other on the path, the saddle between them wasn't located. They can differ in conformation or in bonding.", "A separate search over sites and conformers found no product of this equation alone that lies more than 0.05 eV below this path's."], "states": {"about": "All of these are r²SCAN+rVV10's, unless a key names another method. An atom's number is its place in the cell, and a bonded neighbour is any atom within about 1.3 times the sum of the covalent radii, which at a saddle can be a mere contact. Energies count from the surface before the step, with any arriving gas far away. An imaginary wavenumber is from DFT's curvature along a direction that the optimiser's model gave, so its size is roughly a lower limit. Stiff vibrations are the harmonic ones above 1300 cm⁻¹, of the atoms around the reacting bonds alone. A slab's gap and edges are those of the whole thin slab at its k-points, surface states and underside included, so they aren't the material's own. Where a molecule has no bound empty level, its LUMO is a state of its box. The dipole is the whole cell's, and is positive where its positive end is on top. Bader's charges are from VASP's smooth valence density, in basins that critic2 found, and in tests lay up to 0.23 e from those of our DFT code (about 6% of Si's, and 10% of H's). ", "in_order": [{"state": "the surface before the step", "is": "a minimum", "lengths_Å": {"Hf85–N94": 2.1, "Hf85–N99": 2.4, "Hf85–N148": 2.35}, "stiff_vibrations_per_cm": [1546, 1579, 3198, 3318, 3436, 3503], "bonded_neighbours_Å": {"Hf85": "F158 1.94, F157 1.94, F160 1.97, N94 2.10, N148 2.35, N99 2.40", "N94": "Si91 1.69, Si88 1.71, Hf85 2.10", "N99": "H159 1.03, H132 1.03, Si72 1.79, Hf85 2.40", "N148": "H154 1.02, H151 1.02, Si91 1.78, Hf85 2.35"}, "bader_charges_e": {"Hf85": 2.66, "N94": -2.15, "N99": -1.67, "N148": -1.67}, "gap_eV": {"r²SCAN+rVV10": 4.12, "HSE06-D3(BJ)": 4.68}, "band_edges_from_the_vacuum_eV": {"r²SCAN+rVV10": {"highest_filled": -5.11, "lowest_empty": -0.99}, "HSE06-D3(BJ)": {"highest_filled": -5.72, "lowest_empty": -1.04}}, "dipole_e_Å": 0.04, "angles_deg": {"Hf85–N99–Si72": 157}}, {"state": "the arriving gas", "is": "a molecule of H₂O", "lengths_Å": {"O162–H163": 0.96}, "stiff_vibrations_per_cm": [1629, 3778, 3882], "bonded_neighbours_Å": {"O162": "H163 0.96, H164 0.96", "H163": "O162 0.96"}, "bader_charges_e": {"O162": -1.25, "H163": 0.62}, "homo_lumo_gap_eV": {"r²SCAN+rVV10": 7.19, "HSE06-D3(BJ)": 7.95}}, {"state": "the adsorbed complex", "is": "a minimum off the path, the lowest that was found with the gas whole, which may lie at another site", "energy_eV": -0.57, "lengths_Å": {"O162–H163": 0.97, "O162–Hf85": 2.31, "H164–N139": 1.6}, "bonded_neighbours_Å": {"Hf85": "F160 1.97, F158 1.97, F157 1.98, N94 2.13, N148 2.33, N99 2.63, O162 2.31", "N139": "H145 1.02, H143 1.02, Si88 1.76", "O162": "H163 0.97, H164 1.04, Hf85 2.31", "H163": "O162 0.97", "H164": "O162 1.04"}, "bader_charges_e": {"Hf85": 2.67, "N139": -1.63, "O162": -1.32, "H163": 0.66, "H164": 0.65, "sum over the atoms from the gas": -0.02}, "gap_eV": {"r²SCAN+rVV10": 4.07, "HSE06-D3(BJ)": 4.65}, "dipole_e_Å": 0.02}, {"state": "the path's start", "is": "a minimum", "energy_eV": -0.45, "lengths_Å": {"Hf85–O162": 3.76, "N94–H163": 4.11, "O162–H163": 0.97, "Hf85–N94": 2.11, "Hf85–N99": 2.34, "Hf85–N148": 2.34}}, {"state": "saddle 1", "is": "a saddle", "energy_eV": -0.33, "lengths_Å": {"Hf85–O162": 2.92, "N94–H163": 3.7, "O162–H163": 0.97, "Hf85–N94": 2.14, "Hf85–N99": 2.35, "Hf85–N148": 2.31}, "angles_deg": {"H163–O162–Hf85": 75, "N94–Hf85–O162": 81, "N99–Hf85–O162": 120, "N148–Hf85–O162": 136, "O162–H163–N94": 60, "Hf85–N94–H163": 50}, "bonded_neighbours_Å": {"Hf85": "F160 1.96, F158 1.96, F157 1.98, N94 2.14, N148 2.31, N99 2.35, Si91 2.92", "N94": "Si91 1.70, Si88 1.72, Hf85 2.14", "N99": "H159 1.03, H132 1.04, Si72 1.76, Hf85 2.35", "N148": "H154 1.02, H151 1.02, Si91 1.76, Hf85 2.31", "O162": "H164 0.97, H163 0.97", "H163": "O162 0.97"}, "bader_charges_e": {"Hf85": 2.67, "N94": -2.15, "N99": -1.71, "N148": -1.67, "O162": -1.32, "H163": 0.67}, "gap_eV": {"r²SCAN+rVV10": 4.07, "HSE06-D3(BJ)": 4.64}, "dipole_e_Å": 0.11}, {"state": "intermediate 1", "is": "a minimum", "energy_eV": -0.39, "lengths_Å": {"Hf85–O162": 2.42, "N94–H163": 3.66, "O162–H163": 0.97, "Hf85–N94": 2.16, "Hf85–N99": 2.37, "Hf85–N148": 2.32}}, {"state": "intermediate 2", "is": "a minimum", "energy_eV": -0.49, "lengths_Å": {"Hf85–O162": 2.24, "N94–H163": 2.58, "O162–H163": 1.01, "Hf85–N94": 2.24, "Hf85–N99": 2.38, "Hf85–N148": 2.36}}, {"state": "saddle 2", "is": "a saddle", "energy_eV": 0.06, "lengths_Å": {"Hf85–O162": 2.19, "N94–H163": 1.38, "O162–H163": 1.13, "Hf85–N94": 2.62, "Hf85–N99": 2.35, "Hf85–N148": 2.32}, "angles_deg": {"H163–O162–Hf85": 78, "N94–Hf85–O162": 61, "N99–Hf85–O162": 76, "N148–Hf85–O162": 126, "O162–H163–N94": 158, "Hf85–N94–H163": 59}, "imaginary_wavenumber_per_cm": 611, "bonded_neighbours_Å": {"Hf85": "F158 1.93, F157 1.94, F160 1.98, O162 2.19, N148 2.32, N99 2.35, N94 2.62", "N94": "Si91 1.69, Si88 1.72, Hf85 2.62", "N99": "H159 1.03, H132 1.05, Si72 1.76, Hf85 2.35", "N148": "H151 1.02, H154 1.02, Si91 1.76, Hf85 2.32", "O162": "H164 0.97, H163 1.13, Hf85 2.19", "H163": "O162 1.13"}, "bader_charges_e": {"Hf85": 2.69, "N94": -2.15, "N99": -1.72, "N148": -1.69, "O162": -1.31, "H163": 0.59}, "gap_eV": {"r²SCAN+rVV10": 4.38, "HSE06-D3(BJ)": 4.99}, "dipole_e_Å": -0.32}, {"state": "the path's end", "is": "a minimum", "energy_eV": -0.95, "lengths_Å": {"Hf85–O162": 2.01, "N94–H163": 1.03, "O162–H163": 2.08, "Hf85–N94": 3.74, "Hf85–N99": 2.45, "Hf85–N148": 2.51}, "stiff_vibrations_per_cm": [1561, 1601, 3296, 3374, 3425, 3442, 3497, 3816], "bonded_neighbours_Å": {"Hf85": "F157 1.95, F158 1.95, F160 2.01, O162 2.01, N99 2.45, N140 2.51, N148 2.51", "N94": "H163 1.03, Si91 1.72, Si88 1.73", "N99": "H159 1.02, H132 1.02, Si72 1.75, Hf85 2.45", "N148": "H154 1.02, H151 1.02, Si91 1.74, Hf85 2.51", "O162": "H164 0.96, Hf85 2.01", "H163": "N94 1.03"}, "bader_charges_e": {"Hf85": 2.7, "N94": -2.01, "N99": -1.66, "N148": -1.69, "O162": -1.31, "H163": 0.47}, "gap_eV": {"r²SCAN+rVV10": 4.36, "HSE06-D3(BJ)": 5.03}, "dipole_e_Å": -0.61, "other_bonds_since_the_reactants": "Hf85–N140 formed"}, {"state": "the surface after the step", "is": "a minimum", "lengths_Å": {"N94–H163": 1.01}, "stiff_vibrations_per_cm": [1523, 1555, 3431, 3508, 3572, 3590, 3611], "bonded_neighbours_Å": {"N94": "H163 1.01, Si91 1.71, Si88 1.72", "N99": "H132 1.01, H159 1.01, Si72 1.70", "N148": "H154 1.01, H151 1.01, Si91 1.72", "H163": "N94 1.01"}, "bader_charges_e": {"N94": -1.99, "N99": -1.71, "N148": -1.68, "H163": 0.44}, "gap_eV": {"r²SCAN+rVV10": 3.72, "HSE06-D3(BJ)": 4.17}, "band_edges_from_the_vacuum_eV": {"r²SCAN+rVV10": {"highest_filled": -4.28, "lowest_empty": -0.55}, "HSE06-D3(BJ)": {"highest_filled": -4.89, "lowest_empty": -0.73}}, "dipole_e_Å": 0.73}, {"state": "the leaving gas", "is": "a molecule of HfHOF₃", "lengths_Å": {"Hf85–O162": 1.9}, "stiff_vibrations_per_cm": [3944], "bonded_neighbours_Å": {"Hf85": "F157 1.90, F158 1.90, F160 1.90, O162 1.90", "O162": "H164 0.95, Hf85 1.90"}, "bader_charges_e": {"Hf85": 2.68, "O162": -1.28}, "homo_lumo_gap_eV": {"r²SCAN+rVV10": 7.98, "HSE06-D3(BJ)": 8.7}}]}, "structures": {"about": "Positions in Å of the reacting groups and the atoms that hold them, with the vacuum along +z. The minima and saddles are r²SCAN+rVV10's. The slab is periodic in its plane, so two bonded atoms may be printed a cell apart.", "the path's start": "Si72 -1.17 2.40 11.57; Hf85 1.11 2.96 14.83; Si88 3.90 4.04 13.05; Si91 1.20 5.21 12.97; N94 2.21 3.88 13.29; N99 -0.19 2.22 13.04; H132 -0.91 1.81 13.67; N140 -2.19 0.90 14.49; N148 0.22 5.08 14.44; H151 0.60 5.65 15.19; H154 -0.76 5.36 14.34; F157 2.02 1.24 14.86; F158 2.20 3.74 16.28; H159 0.45 1.44 12.78; F160 -0.49 2.64 15.91; O162 4.45 1.99 16.26; H163 3.86 1.26 16.00; H164 3.83 2.69 16.50", "saddle 1": "Si72 -1.18 2.41 11.55; Hf85 0.96 3.03 14.91; Si88 3.87 4.02 13.08; Si91 1.21 5.20 12.98; N94 2.18 3.86 13.36; N99 -0.21 2.27 13.02; H132 -0.92 1.83 13.65; N140 -2.16 0.83 14.53; N148 0.22 5.16 14.43; H151 0.62 5.71 15.19; H154 -0.75 5.44 14.33; F157 1.04 1.07 15.20; F158 1.91 3.80 16.45; H159 0.45 1.51 12.79; F160 -0.80 3.04 15.77; O162 3.52 1.79 15.61; H163 2.86 1.08 15.71; H164 3.38 2.37 16.37", "saddle 2": "Si72 -1.19 2.41 11.56; Hf85 0.46 3.04 15.13; Si88 3.90 4.04 13.08; Si91 1.23 5.16 12.99; N94 2.21 3.83 13.35; N99 -0.20 2.27 13.01; H132 -0.78 1.59 13.55; N140 -2.13 0.86 14.48; N148 0.23 5.24 14.44; H151 0.72 5.73 15.18; H154 -0.68 5.67 14.31; F157 0.02 1.51 16.24; F158 1.56 3.95 16.44; H159 0.61 1.73 12.67; F160 -1.47 3.43 15.34; O162 2.08 1.68 14.55; H163 2.22 2.54 13.82; H164 1.90 0.81 14.16", "the path's end": "Si72 -1.20 2.42 11.53; Hf85 -0.68 2.84 15.35; Si88 3.97 4.04 13.06; Si91 1.18 5.19 13.03; N94 2.27 3.88 13.29; N99 -0.24 2.36 12.99; H132 0.09 1.39 13.08; N140 -2.10 0.96 14.49; N148 0.16 5.03 14.43; H151 0.67 5.18 15.30; H154 -0.64 5.66 14.43; F157 -1.55 1.86 16.79; F158 -0.07 4.03 16.77; H159 0.64 2.85 12.82; F160 -2.37 3.77 14.78; O162 1.08 1.86 15.29; H163 2.03 3.24 14.06; H164 1.41 1.06 14.88"}, "run_times": ["search for the lowest product with the learned potential PET-MAD and D3(BJ), 4 runs (159 to 164 atoms): 447 to 732 s each on 16 vCPUs (AMD EPYC, Intel Xeon).", "relaxations with the learned potential PET-MAD and D3(BJ) (161 atoms): 737 s on 8 vCPUs (AMD EPYC).", "search for the step's paths with the learned potential PET-MAD and D3(BJ) (164 atoms): 5,532 s on 16 vCPUs (AMD EPYC).", "starts for a second search with the learned potential PET-MAD and D3(BJ) (164 atoms): 681 s on 8 vCPUs (AMD EPYC).", "searches for saddles and their ends with a learned potential, and not DFT (164 atoms): 144 s on one shared H100.", "single points on a second search's paths with the learned potential PET-MAD and D3(BJ) (164 atoms): 415 s on 4 vCPUs (AMD EPYC).", "first guesses at the step's saddles with the learned potential PET-MAD and D3(BJ) (164 atoms): 831 s on 16 vCPUs (AMD EPYC).", "relaxations with a learned potential, and not DFT (158 atoms): 25 s on one shared H100.", "checks of the proposed structures with the learned potential PET-MAD and D3(BJ) (164 atoms): 229 s on 8 vCPUs (AMD EPYC).", "single points of a molecule or a capped cluster in HSE06-D3(BJ), ωB97M-V, r²SCAN+rVV10, in a triple-zeta basis, in PySCF, 6 runs (30 to 36 atoms): 264 to 672 s each on 16 vCPUs (AMD EPYC, Intel Xeon).", "single points of a molecule or a capped cluster in HSE06-D3(BJ), ωB97M-V, r²SCAN+rVV10, in a triple-zeta basis, in PySCF, 2 runs (3 to 6 atoms): 12 to 50 s each on 8 vCPUs (AMD EPYC)."]}